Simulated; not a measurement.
{"formula": "Nb6VMo", "space_group": "I4/mmm", "property": "relaxed structure and formation energy", "method": {"name": "r²SCAN", "program": "dft", "known_error": "On magnetic metals in our tests, it missed measured formation enthalpies by 0.08 eV per atom and volumes by 2% on average. Its competing phases and elements may have used any of our builds. Put on one zero, their energies agreed within 0.13 meV per atom in nine of ten, but about one magnetic run in fifty ended in another state."}, "notes": ["A learned potential took the relaxation's first steps, and DFT finished it. No distortion of lower symmetry was looked for, except any that an order of spins or orbitals brings, so the crystal may be unstable against one.", "The hull is built from a list of measured and predicted phases of these elements, in the same method. Most of those were relaxed by a learned potential and then loosely by DFT, which in a few left the potential's cell as it was.", "In our tests the cohesive energies of 22 transition metals missed by 0.4 eV per atom on average, and a compound carries its elements' errors in proportion.", "The states at the Fermi level are averaged over about 0.1 eV.", "A label such as Nb1 counts that element's sites, in the structure's order.", "The formation energy is relative to bcc Nb, bcc V and bcc Mo.", "Our list of phases has no other structure of this formula, so none was compared.", "r²SCAN can give a metal moments that are too large, or that the real one lacks, and can choose the wrong order."], "caution": "Some of these results are doubtful; see the notes after them.", "values": {"formation_energy_eV_per_atom": -0.021, "energy_above_hull_meV_per_atom": 28, "cohesive_energy_eV_per_atom": 6.13, "band_gap_eV": 0.0, "states_at_fermi_level_per_eV_per_atom": 1.11, "unenhanced_sommerfeld_coefficient_mJ_per_K2_per_mol_of_atoms": 2.62, "density_g_per_cm3": 8.49, "volume_Å3_per_atom": 17.22, "magnetic_order": "ferromagnetic", "kind_of_order_is_decided_in_this_method": false, "net_moment_μB_per_formula_unit": 1.72, "dimensions_of_bonding": 3, "is_polar": false, "nearest_neighbours_Å": {"Nb–Mo": 2.79, "Nb–V": 2.79, "Nb–Nb": 2.83}, "neighbours": {"Nb1": "12 Nb (4 at 2.83, 4 at 2.86 and 4 at 3.25 Å), 1 V at 3.24 Å and 1 Mo at 3.29 Å", "Nb2": "2 V at 2.79 Å, 2 Mo at 2.79 Å and 10 Nb at 2.83 to 3.37 Å", "V": "10 Nb (8 at 2.79 and 2 at 3.24 Å) and 4 Mo at 3.25 Å", "Mo": "10 Nb (8 at 2.79 and 2 at 3.29 Å) and 4 V at 3.25 Å"}, "lowest_mixture_of_other_formulas": [{"formula": "Nb", "share_of_atoms": 0.5}, {"formula": "Nb2Mo", "space_group": "I4/mmm", "share_of_atoms": 0.25, "formation_energy_eV_per_atom": -0.1, "structure_is_from": "Alexandria"}, {"formula": "Nb2V3Mo", "space_group": "R-3m", "share_of_atoms": 0.25, "formation_energy_eV_per_atom": -0.1, "structure_is_from": "Alexandria"}], "energy_above_that_mixture_meV_per_atom": 28}, "structure": {"cell": {"a": 4.595, "c": 13.053}, "sites": [["Nb", "4e", 0, 0, 0.248], ["Nb", "8g", 0, 0.5, 0.1211], ["V", "2a", 0, 0, 0], ["Mo", "2b", 0, 0, 0.5]], "relaxed_in": "r²SCAN", "before_relaxation": {"source": "a calculated one from the Alexandria database", "space_group": "I4/mmm", "cell": {"a": 4.606, "c": 13.101}, "sites": [["Nb", "4e", 0, 0, 0.2472], ["Nb", "8g", 0, 0.5, 0.1203], ["V", "2a", 0, 0, 0], ["Mo", "2b", 0, 0, 0.5]]}}, "notes_on_the_results": {"notes": ["The magnetic order is undecided, since the lowest states are too close to rank with confidence."]}, "run_times": {"relaxation_and_ground_state": ["The learned potential PET-OMat, first guess at the structure, which DFT may not use (8 atoms): 14 s on 4 vCPUs (Intel Xeon).", "r²SCAN single point, 7 runs: from 12 s (8 atoms, 243 k-points, light settings) to 40 s (8 atoms, 800 k-points, spin-polarised) on 4 vCPUs (Intel Xeon), summing to 2.4 min.", "r²SCAN single point, 3 runs (16 atoms, spin-polarised): from 6 s (128 k-points, light settings) to 27 s (400 k-points) on 16 vCPUs, summing to 45 s.", "r²SCAN relaxation, 3 runs (spin-polarised): from 5 s (8 atoms, 256 k-points, 5 steps) to 51 s (16 atoms, 144 k-points, 5 steps) on 16 vCPUs, summing to 70 s.", "r²SCAN relaxation (16 atoms, 144 k-points, spin-polarised, 7 steps): 18 min on 16 vCPUs (Intel Xeon).", "r²SCAN relaxation (16 atoms, 392 k-points, spin-polarised, 6 steps): 10 min on 32 vCPUs (Intel Xeon).", "r²SCAN single point (16 atoms, 392 k-points, spin-polarised): 5.5 min on 16 vCPUs (Intel Xeon).", "r²SCAN single point (16 atoms, 392 k-points, spin-polarised): 4.7 min on 32 vCPUs (Intel Xeon).", "r²SCAN single point with band energies (8 atoms, 800 k-points, bands at 153 k-points, spin-polarised): 17 s on 16 vCPUs (Intel Xeon).", "Together these used 15 vCPU-hours."]}}